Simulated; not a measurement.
{"property": "binding energies and charge levels of a defect pair", "host": "bulk hexagonal BN", "formula": "BN", "space_group": "P6_3/mmc", "defect": "Al on a site of B next to Al on a site of B", "symbol": "Al_B–Al_B", "method": "The defects' values and the gaps are calculated by DFT, and not measured. The main ones are the hybrid HSE06's, with PBE0's and r²SCAN's beside them where those were obtained. The program is the DFT code, a plane-wave PAW code, at 420 eV, with one mean-value k-point in each supercell. In every functional the cell is held at the measured lattice, and the host's sites and the distances between them are r²SCAN's. At each charge r²SCAN relaxed many starts in the small cell (sites, bonds made or broken, spins and random moves), and the best of those in the main cell. HSE06 then relaxed the best few at the charges that might be stable, with further starts where a carrier might settle on one atom. PBE0, whose gap is wider, relaxed HSE06's lowest states again. Charged cells have Kumagai and Oba's correction (Phys. Rev. B 89, 195205), by our own code, with the static permittivity. Band edges are the perfect crystal's in the same functional, a hybrid's from a coarse mesh plus r²SCAN's change to a fine one, and they aren't shifted to the measured gap. As a check of the size, r²SCAN's lowest structures were relaxed again in the large cell. There is no spin–orbit coupling, dispersion term or vibrational energy. Each run's spin is collinear and fixed. Open shells with no net spin were tried only on dangling bonds in a covalent crystal, or where some moments had turned over by themselves. Holes on separate anions were mostly tried only with parallel spins, so their net spin is undecided.", "known_error": "Against 60 measured levels of pairs, most of them in Si and none a deep one in an oxide, this method's HSE06 missed by 0.09 eV on average and by at most 0.42, so close levels or spins may be in the wrong order, and 14 of the 60 came out metastable or at or beyond a band's edge. Against 18 measured binding energies HSE06 missed by 0.21 eV on average and by at most 0.74, nearly always binding too strongly. Other functionals' values weren't checked against measurements. Levels in wide-gap oxides and nitrides are probably less sure, since they move with the share of exact exchange. The large cell moved about 95% of r²SCAN's levels and bindings by 0.09 eV or less, though it tends to move a layered host's further. Searching 61 defects again, with three times the random moves, found a lower state in HSE06 for 5 of them, by 0.2 to 0.5 eV, and at 7 of 183 stable charges.", "definitions": "The two parts are nearest neighbours of their kinds of site, except where an atom has left its site and joins them, and an interstitial lies beside its partner or on an atom beside it. A binding energy is the separate parts' energy less the pair's, so it's positive where they attract. At a fixed charge the parts share it in the cheapest way that their counted states allow, which may leave a hole (h⁺) or an electron (e⁻) to the crystal. At a given Fermi level each has its own stable charge, and electrons come and go at that level. A neutral defect is the lowest of its neutral state and its charged ones with their carriers given to the crystal, at the band's edge or self-trapped. Each charge has the lowest sites, shape and spin that were found for it, so a level may join states on unlike sites. Levels are thermodynamic. Stable charges, structures and unlabelled values are HSE06's. A level at or just beyond an edge is of a localised state, and may lie inside the real gap, above all where HSE06's is too narrow. Another functional's values are for the same charges, from its own valence band, and may lie outside its own gap. They're left out where no such state was obtained in it, or its lowest isn't counted. A state isn't counted if a carrier has over 30% of its weight spread on the far half of the atoms, so shallow, hydrogen-like levels are missing, and such a donor or acceptor shows as charged across the gap. Nor is one in which the host breaks down at an extreme charge, by joining its anions with more holes than the parts bring or by further atoms leaving their sites, though most that have a milder charge's shape do count, as do most pairs with v_O at +2. Such states weren't searched in full. A state's energy is its cell's less the perfect cell's, with its electrons exchanged at the valence band's top and no reservoir for its atoms. Its nearest atoms are in Å from its middle. An atom's moment is the spin in its share of the cell, which can be a neighbour's dangling bond's. A small v is a vacancy.", "notes_with_values_in_HSE06_unless_they_name_another_method": ["Some of these results are doubtful; see the notes after them."], "band_gap_eV": {"HSE06": 5.55, "PBE0": 6.3, "r2SCAN": 4.79}, "binding_energies": {"at_fixed_charge": [{"reaction": "Al_B(0) + Al_B(0) + h⁺ → Al_B–Al_B(+1)", "binding_eV": {"HSE06": 0.73}}, {"reaction": "Al_B(0) + Al_B(0) → Al_B–Al_B(0)", "binding_eV": {"HSE06": 0.44, "PBE0": 0.44, "r2SCAN": 0.47, "r2SCAN_in_the_large_cell": 0.47}}, {"reaction": "Al_B(-1) + Al_B(0) → Al_B–Al_B(-1)", "binding_eV": {"HSE06": 1.21, "PBE0": 1.21, "r2SCAN": 1.21, "r2SCAN_in_the_large_cell": 1.19}}], "by_fermi_level_in_HSE06": [{"fermi_level": "the valence band's top", "reaction": "Al_B(0) + Al_B(0) → Al_B–Al_B(+1) + e⁻", "binding_eV": {"HSE06": 0.73}}, {"fermi_level": "mid-gap", "reaction": "Al_B(0) + Al_B(0) → Al_B–Al_B(0)", "binding_eV": {"HSE06": 0.44}}, {"fermi_level": "the conduction band's bottom", "reaction": "Al_B(-2) + Al_B(-2) → Al_B–Al_B(-1) + 3 e⁻", "binding_eV": {"HSE06": 0.05}}], "between_neutral_defects_in_HSE06": {"binding_eV": {"HSE06": 0.44}, "with_their_carriers_in_the_crystal": []}}, "stable_charges_in_HSE06": [1, 0, -1], "charge_transition_levels": [{"transition": "(+1/0)", "above_valence_band_eV": {"HSE06": 0.28, "PBE0": 0.65, "r2SCAN": -0.03, "r2SCAN_in_the_large_cell": 0.06}, "below_conduction_band_in_HSE06_eV": 5.27}, {"transition": "(0/-1)", "above_valence_band_eV": {"HSE06": 4.44, "PBE0": 4.82, "r2SCAN": 3.83, "r2SCAN_in_the_large_cell": 3.81}, "below_conduction_band_in_HSE06_eV": 1.11}], "parts_alone": {"Al_B": {"stable_charges_in_HSE06": [0, -2], "charge_transition_levels": [{"transition": "(0/-2)", "above_valence_band_eV": {"HSE06": 5.18, "PBE0": 5.55, "r2SCAN": 4.59, "r2SCAN_in_the_large_cell": 4.57}, "below_conduction_band_in_HSE06_eV": 0.38}], "levels_of_metastable_charges_between": [{"transition": "(0/-1)", "above_valence_band_eV": {"HSE06": 5.2, "PBE0": 5.58, "r2SCAN": 4.56, "r2SCAN_in_the_large_cell": 4.53}, "below_conduction_band_in_HSE06_eV": 0.35}, {"transition": "(-1/-2)", "above_valence_band_eV": {"HSE06": 5.15, "PBE0": 5.53, "r2SCAN": 4.61, "r2SCAN_in_the_large_cell": 4.62}, "below_conduction_band_in_HSE06_eV": 0.4}]}}, "states": [{"method": "HSE06", "charge": 2, "stable_for_fermi_levels_eV": null, "net_spin_μB": 2, "structure": "One Al lies between the sites, with 4 N at 1.78 to 1.98 Å. One Al lies 0.97 Å from a 3-fold site of B, with 4 N at 1.77 to 2.01 Å. A 3-fold site of B is empty, 1.03 Å from the Al and 2.67 Å from the Al. Those two atoms are 3.15 Å apart. Its largest moments, in μB, are 0.69 on N, 0.52 on N, 0.16 on N and 0.10 on N.", "energy_eV": {"HSE06": -758.961}, "of_which_Kumagai_Oba_correction_eV": 1.509}, {"method": "HSE06", "charge": 1, "stable_for_fermi_levels_eV": [0.0, 0.28], "net_spin_μB": 1, "structure": "One Al lies 0.93 Å from a 3-fold site of B, with 4 N at 1.75 to 2.03 Å. One Al lies 0.92 Å from a 3-fold site of B, with 4 N at 1.75 to 2.03 Å. Those two atoms are 3.07 Å apart. Its largest moments, in μB, are 0.69 on N.", "energy_eV": {"HSE06": -759.582}, "of_which_Kumagai_Oba_correction_eV": 0.453, "nearest_atoms": ["Al 1.22 0.00 0.92", "Al -1.22 0.00 -0.92", "N -1.23 1.60 -0.20", "N 1.23 1.60 0.20", "N -2.62 -0.86 -0.25", "N 2.62 -0.86 0.25", "N 0.00 -0.95 0.00"], "next_state_found": {"method": "HSE06", "higher_by_eV": {"HSE06": 0.22}, "net_spin_μB": 1, "structure": "One Al lies between the sites, with 4 N at 1.78 to 1.95 Å. One Al lies 0.83 Å from a 3-fold site of B, with 4 N at 1.75 to 2.06 Å. A 3-fold site of B is empty, 1.25 Å from the Al and 4.39 Å from the Al. Those two atoms are 3.22 Å apart. Its largest moments, in μB, are 0.61 on N."}}, {"method": "HSE06", "charge": 0, "stable_for_fermi_levels_eV": [0.28, 4.44], "net_spin_μB": 0, "structure": "One Al lies between the sites, with 4 N at 1.76 to 2.02 Å. One Al lies 0.82 Å from a 3-fold site of B, with 4 N at 1.74 to 2.09 Å. A 3-fold site of B is empty, 1.15 Å from the Al and 4.38 Å from the Al. Those two atoms are 3.28 Å apart.", "energy_eV": {"HSE06": -759.3}, "of_which_Kumagai_Oba_correction_eV": 0, "nearest_atoms": ["Al 0.00 -0.43 -0.61", "Al 0.00 0.91 2.38", "N -1.41 -1.27 -1.29", "N 1.41 -1.27 -1.29", "N 0.00 1.18 -1.32", "N 1.42 1.76 1.84", "N -1.42 1.76 1.84", "N 0.00 -0.62 1.39"], "next_state_found": {"method": "HSE06", "higher_by_eV": {"HSE06": 0.24}, "net_spin_μB": 0, "structure": "One Al lies between the sites, with 4 N at 1.74 to 2.04 Å. One Al lies 0.99 Å from a 3-fold site of B, with 4 N at 1.74 to 2.04 Å. One N lies between the sites, with 2 B at 1.45 to 1.63 Å and 2 Al at 1.78 to 1.79 Å. A 3-fold site of N is empty, 1.90 Å from the Al, 1.89 Å from the Al and 1.18 Å from the N."}}, {"method": "HSE06", "charge": -1, "stable_for_fermi_levels_eV": [4.44, 5.55], "net_spin_μB": 1, "structure": "One Al lies between the sites, with 4 N at 1.76 to 1.93 Å. One Al lies 0.91 Å from a 3-fold site of B, with 3 N at 1.78 to 1.88 Å. A 3-fold site of B is empty, 1.00 Å from the Al and 4.34 Å from the Al. Those two atoms are 3.35 Å apart. Its largest moments, in μB, are 0.29 on Al and 0.27 on B.", "energy_eV": {"HSE06": -754.86}, "of_which_Kumagai_Oba_correction_eV": 0.191, "nearest_atoms": ["Al 0.00 -0.30 -0.73", "Al 0.00 0.72 2.46", "N -1.40 -1.10 -1.47", "N 1.40 -1.10 -1.47", "N 0.00 1.34 -1.36", "N 1.39 1.71 1.95", "N -1.39 1.71 1.95", "N 0.00 -0.64 1.16", "B 0.00 -0.29 4.65"]}], "search": {"charges_tried": [-4, -3, -2, -1, 0, 1, 2, 3, 4], "r2SCAN_relaxations_in_the_small_cell": 438, "r2SCAN_relaxations_in_the_main_cell": 50, "HSE06_relaxations": 24}, "host_crystal": {"lattice": "measured (Wyckoff, Crystal Structures, volume 1, 1963), with the atoms relaxed in r²SCAN", "primitive_cell_Å": ["2.5040 0.0000 0.0000", "-1.2520 2.1685 0.0000", "0.0000 0.0000 6.6610"], "atoms_Å": ["B 0.0000 1.4457 1.6652", "B 1.2520 0.7228 4.9958", "N 0.0000 1.4457 4.9958", "N 1.2520 0.7228 1.6652"], "static_permittivity_in_r2SCAN_xx_yy_zz": [6.2, 6.2, 3.1], "supercells": {"small": {"atoms": 96, "nearest_image_Å": 10}, "main": {"atoms": 168, "nearest_image_Å": 12.8, "matrix": [[-2, 3, -1], [-2, 3, 1], [5, 3, -1]], "k_point": [0.23, 0.27, 0.25]}, "large": {"atoms": 344, "nearest_image_Å": 15.9}}}, "notes_on_the_results": {"notes_with_values_in_HSE06_unless_they_name_another_method": ["Al_B–Al_B(0) has rearranged so that its parts' sites are 3.63 Å apart, against 2.50 Å for the nearest such sites, so its binding and levels aren't those of a plain pair on nearest sites. One on neighbouring sites was 0.48 eV higher.", "Al_B–Al_B(-1) has rearranged so that its parts' sites are 3.63 Å apart, against 2.50 Å for the nearest such sites, so its binding and levels aren't those of a plain pair on nearest sites.", "As the cell gives it, Al_B–Al_B would also take the charge -2 within 0.3 eV of the conduction band. That isn't counted, as those electrons may be the host's own, and so may those of any level as near to that band.", "Al_B–Al_B(-2) has a state in which atoms of the host have left their sites to take the further electrons, which isn't counted. It would lie under the more positive charges for a Fermi level above 5.35 eV.", "Al_B(-2) has more electrons than such parts usually hold, near the conduction band, so some may be the host's own."]}, "run_times": ["search of many r²SCAN relaxations, four at a time, in the small cell, 10 runs (96 atoms): 402 to 1,583 s each on 16 vCPUs (AMD EPYC).", "r²SCAN relaxation, in the main cell, 51 runs: 36 to 178 s each on 8 vCPUs (AMD EPYC, Intel Xeon).", "HSE06 band edges, in the primitive cell (4 atoms): 6 s on 32 vCPUs (AMD EPYC).", "r²SCAN band edges, in the primitive cell, 2 runs (4 atoms): 7 s each on 32 vCPUs (AMD EPYC).", "HSE06 relaxation, in the main cell, 25 runs: 5 to 18 s each on one H100.", "r²SCAN relaxation, in the large cell, 5 runs: 4 to 9 s each on one H100.", "PBE0 relaxation, in the main cell, 5 runs: 4 to 9 s each on one H100.", "PBE0 band edges, in the primitive cell (4 atoms): 7 s on 32 vCPUs (AMD EPYC)."]}